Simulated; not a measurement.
{"formula": "LaGaN", "space_group": "Cmcm", "property": "optical response and colour of a metal", "method": {"name": "r²SCAN", "program": "dft", "known_error": "In our tests on 21 metals, its reflectance near 633 nm missed the measured one by 4 percentage points in the median, but by 19 to 28 in copper, TiN and AuAl₂, and in an earlier test by 38 in VN."}, "notes": ["The spectrum is that of independent particles, without local fields or spin–orbit coupling. The free electrons' damping isn't calculated, but taken as 0.1 eV. The transitions between bands are smeared by 0.1 eV, and their lifetimes, which would smooth peaks and dips, are left out.", "A reflectance is a flat surface's at normal incidence, and the colour is that of its mirror reflection in daylight. They and ε are means over polarisations. The film is free-standing and has that mean ε, and the sunlight is AM1.5G. The sphere is far smaller than the wavelength, and a value for a range is a mean over photon energy. The dip is the lowest clear local minimum from 390 to 750 nm, and its place is only rough.", "r²SCAN misplaces the f levels of La, so the transitions from or to them are unreliable.", "The lowest plasmon is taken as the first energy at which ε₁ rises through zero with an ε₂ under 2, or under 5 if that zero is sharp. The strongest peak of energy loss can lie far higher. Over 8 eV ε₁ often grazes zero, so the plasmon can be many eV wide, and another zero could have counted. Its energy hasn't been tested against measurement."], "structure": {"cell": {"a": 3.723, "b": 14.43, "c": 4.079}, "sites": [["La", "4c", 0, 0.1606, 0.25], ["Ga", "4c", 0, 0.4587, 0.25], ["N", "4c", 0, 0.326, 0.25]], "relaxed_in": "r²SCAN", "starting_structure": "a calculated one from the Alexandria database"}, "values": {"unscreened_plasma_energy_of_free_electrons_eV": 4.15, "least_unscreened_plasma_energy_over_polarisations_eV": 1.76, "polarisation_of_plasmon_and_onset": "along a", "lowest_plasmon_eV": 11.59, "interband_onset_eV": null, "reflectance_percent": {"450 nm": 29, "550 nm": 30, "633 nm": 40, "650 nm": 41}, "permittivity_at_633_nm": {"ε1": 4.3, "ε2": 7.9}, "dip_in_reflectance": {"wavelength_nm": 510, "reflectance_percent": 26}, "interband_ε2": {"0.5 eV": 19, "0.75 eV": 6.8, "1 eV": 8.4, "1.25 eV": 9.5, "1.5 eV": 5.6, "2 eV": 7.7, "3 eV": 7.5, "5 eV": 8.1}, "colour_CIELAB": {"L*": 63, "a*": 10, "b*": 5, "C*": 11}, "sunlight_absorbed_by_an_opaque_piece_percent": 52, "daylight_through_a_10_nm_film_percent": 50, "width_of_hyperbolic_range_eV": 1.17, "absorption_of_a_small_sphere_in_water_um2_per_um3": {"400 to 700 nm": 21, "700 to 1350 nm": 9.9}, "mean_interband_ε2_from_800_to_2500_nm": 8.5}, "ground_state": {"method": "r²SCAN", "program": "dft", "energy_above_hull_meV_per_atom": 76, "magnetic_order": "none"}, "notes_on_the_results": {"notes": ["The free electrons' plasma energy is 4.15 eV (5.3 along a, 1.8 along b and 4.6 along c). The plasmon is given for light polarised along a, where the crystal conducts best. That polarisation's ε₁ first rises through zero at 2.31 eV, but with an ε₂ of 3.2 that is too damped to count as a plasmon. With such a loss a zero counts only if its width is under a fifth of its energy, and this one's width is 0.83 eV. The lowest zero that is sharp, or has little loss, is the plasmon at 11.59 eV.", "Up to 8 eV, the mean ε₂ of the transitions between bands has local peaks of 10 at 1.2 eV and 9.4 at 5.4 eV. For light polarised along a, the ε₂ of the transitions between bands is already over 1 at 0.3 eV, the lowest energy that is looked at, so no onset is given. A clear window, in which it stays under 1 just above the plasmon, is looked for only where the plasmon lies under 5 eV.", "At 633 nm, by axis, ε is −1.6 + 4.2i along a, 16 + 15i along b and −0.94 + 4.5i along c. Depending on the polarisation, it reflects 39% along a, 45% along b and 35% along c, a contrast of 10 points.", "Between 0.5 and 5 eV, a small sphere of it in water absorbs with its most prominent peak at 1.77 eV, where its cross-section for each volume is 32 μm² per μm³ and ε is −3.2 + 3.4i for the polarisation that absorbs most. By 5 eV that cross-section has risen further, to 38. The sphere's plasmon needs ε₁ near −3.5 and a small ε₂.", "From 0.58 eV to 1.75 eV the crystal is hyperbolic: ε₁ is negative for one polarisation and positive for another, and in both larger in size than ε₂. The loss matters least at 1.12 eV, where ε is −21 + 5.7i along a, 12 + 3.1i along b and 0.08 + 25i along c. Its lower end is set by the positive ε₁, and just beyond it ε is 6.6 + 6.8i along b. Its upper end is set by the negative ε₁, and just beyond it ε is −3.3 + 3.4i along a.", "The remaining notes are on the crystal's structure and ground state.", "The crystal's relaxation began in space group P2_1/m with 6 atoms in the primitive cell, and ended within 0.03 Å of the higher symmetry of space group Cmcm.", "The crystal lies 76 meV per atom above another structure of this formula, one built by analogy with a form of AcGaN, in space group R-3m."]}, "run_times": {"this_property": ["r²SCAN single point with independent-particle optics (6 atoms, 576 k-points, 144-point k-mesh for the optics, 87 bands, k·p interpolation between the k-points): 72 s on 4 vCPUs (AMD EPYC)."]}}